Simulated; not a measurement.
{"formula": "Ti3CSb", "space_group": "Cmcm", "property": "orbital make-up of the electronic states", "method": {"name": "r²SCAN, with Löwdin's projections of the states", "program": "our DFT code", "known_error": "In our tests on 61 crystals, our DFT code and VASP agreed within 0.05 eV on a centre and 1 point on a share nine times in ten, but another choice of orbitals often changes a share by 10 to 60% of itself, and typically moves a centre by 0.1 eV, or by 0.3 for an early metal's d and 0.7 for a metal's p."}, "notes": ["Our DFT code projects the states on free atoms' orbitals, made orthogonal by Löwdin's method, and our own script averages over energy, so counts and shares are approximate.", "A shell's centre is the mean energy of the middle 80% of its filled states, over all its element's atoms, and its marks are the means around their 10% and 90% points. Its count includes its share of the bonds, so a formally empty shell has one too.", "Energies are from the Fermi level, and states are counted down to −17 eV. A shell may have gaps between its marks, so its centre is a mean and needn't be a level. Weight in a distant band can pull a mark far out, and the centre too.", "Densities of states are of both spins, and are converged to about 5%, except beside narrow peaks and in dips. Those at the Fermi level are averaged over about 0.1 eV, so beside a steep edge they take in its tail.", "The rest of the states lies in shells that aren't named, such as most elements' outer s, or in no orbital, as between the atoms. Most metals' empty p shells aren't projected on, so their neighbours' counts and shares take in part of that weight.", "These states are calculated without spin–orbit coupling, which would split Sb 5p."], "values": {"filled_shells": {"Ti 3d": {"electrons_per_atom": 2.9, "centre_eV": -2.07, "lower_mark_eV": -5.9, "upper_mark_eV": -0.3}, "C 2p": {"electrons_per_atom": 3.4, "centre_eV": -3.56, "lower_mark_eV": -5.1, "upper_mark_eV": -2.5}, "Sb 5s": {"electrons_per_atom": 1.5, "centre_eV": -10.53, "lower_mark_eV": -11.7, "upper_mark_eV": -7.5}, "Sb 5p": {"electrons_per_atom": 3.7, "centre_eV": -3.95, "lower_mark_eV": -5.8, "upper_mark_eV": -2.0}}, "states_at_the_fermi_level_per_eV_per_atom": 0.56, "mean_states_per_eV_per_atom_in_ranges_from_the_fermi_level": {"−1.5 to 0 eV": 0.69, "−0.3 to 0 eV": 0.6, "0 to 0.3 eV": 0.57, "0 to 1.5 eV": 0.83}, "shares_at_the_fermi_level_percent": {"Ti 3d": 88, "Sb 5p": 5, "C 2p": 2, "the rest": 5}, "states_at_the_fermi_level_per_eV_per_atom_of_its_element": {"Ti 3d": 0.82, "C 2p": 0.047, "Sb 5s": 0.007, "Sb 5p": 0.14}}, "structure": {"cell": {"a": 3.292, "b": 11.114, "c": 8.353}, "sites": [["Ti", "4c", 0, 0.0393, 0.25], ["Ti", "8f", 0, 0.3811, 0.0441], ["C", "4a", 0, 0, 0], ["Sb", "4c", 0, 0.746, 0.25]], "relaxed_in": "r²SCAN", "starting_structure": "a calculated one from the Alexandria database"}, "ground_state": {"method": "r²SCAN", "program": "our DFT code", "energy_above_hull_meV_per_atom": 0, "magnetic_order": "none"}, "notes_on_the_results": {"notes": ["Within 1.5 eV of the Fermi level the density of states, per eV and atom and averaged over about 0.1 eV, is highest (1.24) at +1.25 eV. Within 1.5 eV of the Fermi level it is lowest (0.38) at the lower end of that range."]}, "run_times": {"this_property": ["Our DFT code, r²SCAN single point with density of states (10 atoms, 605 k-points, 3,528-point k-mesh for the density of states): 30 s on 16 vCPUs (AMD EPYC)."]}}